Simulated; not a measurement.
{"subject": "rutile GeO₂ with W on 2.08% of the Ge sites (7.5×10²⁰ cm⁻³)", "series": ["Dopants on 2.08% of the Ge sites of rutile GeO₂ (7.5×10²⁰ cm⁻³)", "W on Ge in rutile GeO₂"], "host": {"name": "rutile GeO₂", "space_group": "P4_2/mnm", "conventional_vectors_ang": {"a": [4.412, 0.0, 0.0], "b": [0.0, 4.412, 0.0], "c": [0.0, 0.0, 2.87]}, "about": "Its lattice was relaxed beforehand in our DFT code, with r²SCAN.", "conduction_edge_at": "Γ", "valence_edge_at": "Γ"}, "cell": {"about": "One neutral dopant in a periodic cell with the undoped lattice, so the dopants form an ordered array, all of them substitutional, with no pairs, clusters or compensating defects. It doesn't show whether so much can be dissolved, or how much of it would be active in a real sample. In particular, one neutral dopant can't form a negative DX centre by taking another's electron.", "formula": "Ge47O96W", "nearest_dopants_apart_ang": 12.3, "vectors_ang": [[8.823, 0.0, 8.61], [0.0, 8.823, 8.61], [0.0, -8.823, 8.61]]}, "structure": {"method": "r²SCAN in VASP 6.6.1 (our patched build), on a k-mesh of 3×3×3, through Γ, with our own optimiser. PBEsol first relaxed 6 starts with no symmetry in a cell of 72 atoms: the dopant on its site, with its neighbours moved out or in, with a bond broken in either of two ways, and shaken. r²SCAN then relaxed the lowest few there, each with the symmetry that it nearly had, and the best once more with no symmetry and a bond stretched. That search was repeated in a cell of 48 atoms, where free electrons cost more, and its best form, if new, was tried too. The lowest, and up to five others that might be lower at this concentration, were then relaxed in this cell. A form with less symmetry is taken only if it's lower by about 0.03 eV. In r²SCAN, a dopant whose valence differs from the replaced atom's began with a moment, and unless one is given lost it, or was lower without it. A hybrid's own relaxation, which wasn't run, might trap a carrier that this leaves free.", "known_error": "The search can miss a lower form for a dopant with two or more spare electrons. ", "site": "Ge site, beside 6 O", "point_group": "mmm", "keeps_the_site's_symmetry": true, "dopant's_move_ang": 0.0, "bonds_ang": ["O 1.966", "O 1.966", "O 1.996", "O 1.996", "O 1.996", "O 1.996"], "moment_bohr_magnetons": 1.93, "the_replaced_atom's_bonds_ang": ["O 1.878", "O 1.878", "O 1.878", "O 1.878", "O 1.908", "O 1.908"], "atoms_near_the_dopant_ang": ["W 0.000 0.000 0.000", "O 1.390 1.390 0.000", "O -1.390 -1.390 0.000", "O 0.888 -0.888 -1.551", "O 0.888 -0.888 1.551", "O -0.888 0.888 -1.551", "O -0.888 0.888 1.551", "Ge 0.000 0.000 2.933", "Ge 0.000 0.000 -2.933", "O 1.340 -3.045 0.000", "O 3.045 -1.340 0.000", "O -3.045 1.340 0.000", "O -1.340 3.045 0.000", "Ge 2.218 -2.218 -1.453", "Ge 2.218 -2.218 1.453", "Ge -2.218 2.218 -1.453", "Ge -2.218 2.218 1.453", "O 1.356 1.356 2.878", "O 1.356 1.356 -2.878", "O -1.356 -1.357 2.878", "O -1.356 -1.356 -2.878", "Ge 2.232 2.232 1.451", "Ge 2.232 2.232 -1.451", "Ge -2.232 -2.232 1.451", "Ge -2.232 -2.232 -1.451", "O 0.857 3.552 1.437", "O 3.552 0.857 1.437", "O 0.857 3.552 -1.437", "O 3.552 0.857 -1.437", "O -3.552 -0.857 1.437", "O -0.857 -3.552 1.437", "O -3.552 -0.857 -1.437", "O -0.857 -3.552 -1.437"], "other_forms": [{"energy_over_it_eV": 0.21, "site": "Ge site, beside 6 O", "point_group": "mmm", "keeps_the_site's_symmetry": true, "dopant's_move_ang": 0.0, "bonds_ang": ["O 1.944", "O 1.944", "O 1.972", "O 1.972", "O 1.972", "O 1.972"], "moment_bohr_magnetons": 0.21}], "notes": ["Another site or form lies close, and the other methods might prefer it."]}, "lattice_strain": {"method": "r²SCAN in VASP 6.6.1 (our patched build): the doped cell's stress, less the undoped cell's and corrected for the plane waves' cutoff and the forces left on its atoms, over the host's stiffness. This is the strain that would free the cell, to first order, averaged over the dopant's orientations. It includes the free carriers' own effect. The bands below are at the undoped lattice, and the gap's further change is the undoped host's under this strain, in r²SCAN.", "known_error": "Against measured lattices, for 17 dopants in Si, Ge, diamond, GaAs, GaSb and two oxides, the median error in the strain over the dopants' density was 0.25 Å³, or 9%, with every sign right, which passed our check. In those oxides, Nb's in SrTiO₃ was 1% too large, and Sn's in In₂O₃ 37% too small. It has no layered host. ", "mean_linear_strain_percent": 0.199, "by_axis_percent": {"across c": 0.142, "along c": 0.313}, "linear_strain_over_the_dopants'_density_ang3": 2.67, "gap's_further_change_eV": -0.09}, "bands": {"method": "Each method is a self-consistent run in VASP 6.6.1 (our patched build) on the structure above, with a Gaussian smearing of 0.08 eV and no spin–orbit coupling. Our own script unfolds its orbitals by projecting them on the host's Bloch states. A doped cell's band edge is where most of the weight of the host's edge state has gone, so the dopant's own states may lie in the gap beyond it. Where the dopant splits degenerate states, an edge or valley is the mean of those that fold onto one k-point of the cell. Changes are from the same cell with no dopant, and an edge's own shift is against the mean potential at the cores of the host's atoms beyond the dopant's neighbours. A share on an atom is that of the weight within all the atoms' spheres. Carriers count as free where over half of their orbital (or 35%, if that gives a whole number of them) lies on the host's few states nearest the edge, or nearly all on its nearest dozen, and the edge itself holds some. Two filled orbitals that share one such state evenly count as one. The plane waves reach 430 eV, with the PAW files Ge_d_GW, O_GW and W_sv. The undoped host's Fermi surface for that many carriers comes from fine k-meshes of its primitive cell, in the same method, at 0 K, and gives the rigid bands' values. The unfolded band's shift and slope at one pair of k-points then give the values with the dopant, and those with the same carriers in a uniform background in its place. Those points lie away from the array's Bragg planes, on HSE06's surface for the nearest of 0.5, 1, 2 or 3 carriers in the cell. An ordered array also slows an orbital just by mixing in the host's states that it folds nearby, as a random alloy wouldn't. So the slope is divided by that which the same mixture of up to 14 of the nearest would have in the rigid bands. The Fermi level and the edges keep the array's repulsion between those states, except among nearly level ones, whose mean is taken. The optical mass is ne²/ε₀ωp², with ωp unscreened, so a measured plasma edge lies lower by about √ε∞. It has no enhancement by phonons. None of these functionals has the carriers' dynamical screening, which narrows a real doped crystal's gap, and only the hybrid has part of their exchange. The absorption edge is the lowest vertical transition that the carriers don't block, whether or not it's allowed, with no excitons or band tails. The band that holds no carriers is taken to shift as its edge does. The array folds host states near the conduction edge onto each other, and the dopant's self-consistent potential mixes them. The scattering potential is the root-mean-square matrix element between those that first become nearly level, about 1.07 eV from the edge and 0.62 Å⁻¹ apart, times the cell's volume. Where a second band is nearly level at the same wavevector, the mean includes the element with it too, which may be zero by symmetry. In the Born approximation the rate of scattering between them goes as its square. It isn't a mobility, and says nothing of scattering between other states. It's left out where the dopant mixes them strongly with further levels. Levels are from the doped cell's valence edge, and their ranges are over the k-points that were run. The dopant's own are the states with over a quarter of their weight on it, within the energies that were looked at.", "known_error": "The masses missed our check against measured plasma energies: for 10 pairs of host and dopant, HSE06's median error was 32%, and the meta-GGAs' 19 to 34%. In HSE06, Mo in In₂O₃ got no mass, and counts as a miss. P in Ge was within 1%, Sn in In₂O₃ about 10% too light, C in GaAs 45% too heavy, and Nb in SrTiO₃ 65% too light. Two labs' masses for Al in ZnO themselves differ by a factor of 1.8. The rise of the absorption edge, or of the Fermi level over the valence edge, missed our check: for 10 donors in oxides and GaN, HSE06's was always above the measured one, by a median of 0.24 eV, or 82%, and the meta-GGAs' by 0.23 to 0.29 eV. It had the right order in 39 of the 41 pairs of one lab's samples that differ by over 0.05 eV. The gap's narrowing by carriers missed our check: for Si in β-Ga₂O₃ and Zn in GaAs, HSE06 gave only about 12% of that inferred from measurements, and the meta-GGAs about 5%. Which of a dopant's carriers are bound, and its own levels, weren't checked against measurements, and one dopant in a cell can't be a mixture of charge states. Mo on 6.25% of In₂O₃'s In sites has no free electrons here in HSE06, though measured Mo-doped films have 2 to 5×10²⁰ cm⁻³. In our tests on F in ZnO and Al in Si, a cutoff of 620 eV with finer grids moved the meta-GGAs' change of gap, Fermi level and mass by at most 1%. For Al in 54 atoms of Si, a finer k-mesh moved HSE06's by 3%, 1% and under 1%. The array's shape matters. For 147 dopants in two shapes of cell, scaled to one concentration, r²SCAN's change of gap differed by a median of 0.012 eV (28% of it), and for one in ten by over 0.04 eV, or more than its own size. Between two shapes of cell, for 120 donors and acceptors in r²SCAN, the dopant's effect on the Fermi level differed by a median of 0.006 eV (2% of its depth), and for one in ten by over 0.04 eV (9%). Its effect on the mass differed by under 4% of the mass for nine in ten. ", "r²SCAN, a meta-GGA": {"k_mesh": "3×3×3, through Γ", "spin": "It was started with a moment, and the array's moments are all parallel. An edge's level is the two spins' mean.", "outcome": "States that aren't host-like lie at the Fermi level and pin it, so each dopant gives about 0.11 free electrons to the host's conduction band, or 8.2×10¹⁹ cm⁻³. That is our estimate of what the band holds once it has one Fermi level with those states, whose own levels are held fixed. The run's coarse k-mesh counts 0.07. It's more sensitive still to the dopant's bonds, which are r²SCAN's in every method. ", "moment_bohr_magnetons": {"cell": 1.93, "in_the_dopant's_sphere": 1.45, "in_its_neighbours'": 0.04}, "undoped_gap_eV": 2.453, "gap_change_eV": 0.101, "conduction_edge": {"shift_eV": 0.086, "weight_kept_percent": 97, "on_the_dopant_percent": 0.3, "minority_spin_over_majority_eV": 0.009}, "valence_edge": {"shift_eV": -0.015, "weight_kept_percent": 99, "on_the_dopant_percent": 0.0, "minority_spin_over_majority_eV": 0.005}, "free_electrons": {"with_the_dopant": {"fermi_level_above_the_conduction_edge_eV": 0.238, "fermi_level_above_the_valence_edge_eV": 2.792, "absorption_edge's_rise_eV": 0.37}, "undoped_with_rigid_bands": {"fermi_level_above_the_conduction_edge_eV": 0.246, "absorption_edge's_rise_eV": 0.279, "optical_mass_in_electron_masses": 0.299, "optical_mass_by_axis": {"across c": 0.325, "along c": 0.257}, "unscreened_plasma_energy_eV": 0.615, "states_at_the_fermi_level_per_eV_cm3": 5.3e+20}, "rigid_bands'_change_with_spin_orbit_coupling": {"fermi_level's_depth_eV": 0.0, "optical_mass_percent": 0}}, "conduction_band_at_the_level_that_one_electron_for_each_dopant_would_reach": {"slope_over_the_undoped_band's": 0.98, "with_only_the_seven_nearest_put_down_to_the_array": 0.98, "with_the_array's_own_slowing": 0.97, "weight_kept_percent": 97, "on_the_dopant_percent": 0.3, "on_the_replaced_atom_when_undoped_percent": 1.2}, "scattering_potential_for_electrons_eV_ang3": 28.0, "impurity_bands_in_the_gap": [{"spin": "majority", "mean_eV": 1.65, "range_eV": [1.64, 1.65], "filled_percent": 100, "on_the_dopant_percent": 78, "on_its_neighbours_percent": 6, "can_hold_electrons": 1}], "dopant's_own_levels": [{"shell": "d", "lies": "in the gap", "spin": "majority", "mean_eV": 1.65, "range_eV": [1.64, 1.65], "filled_percent": 100, "on_the_dopant_percent": 78}, {"shell": "d", "lies": "in the conduction band", "spin": "majority", "mean_eV": 2.77, "range_eV": [2.76, 2.78], "filled_percent": 93, "on_the_dopant_percent": 69}, {"shell": "d", "lies": "in the conduction band", "spin": "majority", "mean_eV": 3.61, "range_eV": [3.6, 3.61], "filled_percent": 0, "on_the_dopant_percent": 76}, {"shell": "d", "lies": "in the conduction band", "spin": "minority", "mean_eV": 3.88, "range_eV": [3.85, 3.92], "filled_percent": 0, "on_the_dopant_percent": 65}, {"shell": "d", "lies": "in the conduction band", "spin": "minority", "mean_eV": 4.48, "range_eV": [4.34, 4.65], "filled_percent": 0, "on_the_dopant_percent": 65}], "energies_looked_at_eV": [-1.1, 6.1], "notes": ["The sampled k-points lie too far beyond this Fermi surface to give a mass with the dopant."]}, "TASK, a meta-GGA made for band gaps": {"k_mesh": "3×3×3, through Γ", "spin": "It was started with a moment, and the array's moments are all parallel. An edge's level is the two spins' mean.", "outcome": "It gives no free carriers.", "moment_bohr_magnetons": {"cell": 2.0, "in_the_dopant's_sphere": 1.65, "in_its_neighbours'": -0.08}, "undoped_gap_eV": 3.378, "gap_change_eV": 0.099, "conduction_edge": {"shift_eV": 0.089, "weight_kept_percent": 97, "on_the_dopant_percent": 0.3, "minority_spin_over_majority_eV": 0.017}, "valence_edge": {"shift_eV": -0.011, "weight_kept_percent": 100, "on_the_dopant_percent": 0.0, "minority_spin_over_majority_eV": 0.002}, "gap_between_the_cell's_filled_and_empty_bands_at_the_k_points_run_eV": 0.397, "conduction_band_at_the_level_that_one_electron_for_each_dopant_would_reach": {"slope_over_the_undoped_band's": 0.98, "with_only_the_seven_nearest_put_down_to_the_array": 0.98, "with_the_array's_own_slowing": 0.97, "weight_kept_percent": 97, "on_the_dopant_percent": 0.3, "on_the_replaced_atom_when_undoped_percent": 1.2}, "scattering_potential_for_electrons_eV_ang3": 30.0, "impurity_bands_in_the_gap": [{"spin": "majority", "mean_eV": 1.93, "range_eV": [1.93, 1.94], "filled_percent": 100, "on_the_dopant_percent": 78, "on_its_neighbours_percent": 7, "can_hold_electrons": 1}, {"spin": "majority", "mean_eV": 3.07, "range_eV": [3.06, 3.07], "filled_percent": 100, "on_the_dopant_percent": 70, "on_its_neighbours_percent": 19, "can_hold_electrons": 1}], "dopant's_own_levels": [{"shell": "d", "lies": "in the gap", "spin": "majority", "mean_eV": 1.93, "range_eV": [1.93, 1.94], "filled_percent": 100, "on_the_dopant_percent": 78}, {"shell": "d", "lies": "in the gap", "spin": "majority", "mean_eV": 3.07, "range_eV": [3.06, 3.07], "filled_percent": 100, "on_the_dopant_percent": 70}, {"shell": "d", "lies": "in the conduction band", "spin": "majority", "mean_eV": 3.92, "range_eV": [3.92, 3.93], "filled_percent": 0, "on_the_dopant_percent": 77}, {"shell": "d", "lies": "in the conduction band", "spin": "minority", "mean_eV": 5.03, "range_eV": [4.91, 5.15], "filled_percent": 0, "on_the_dopant_percent": 56}, {"shell": "d", "lies": "in the conduction band", "spin": "minority", "mean_eV": 5.55, "range_eV": [5.43, 5.8], "filled_percent": 0, "on_the_dopant_percent": 64}], "energies_looked_at_eV": [-1.2, 7.0], "notes": ["The cell's own gap is narrower than that between these edges, since other states lie between them."]}, "LAK, a meta-GGA made for gaps and bonding": {"k_mesh": "3×3×3, through Γ", "spin": "It was started with a moment, and the array's moments are all parallel. An edge's level is the two spins' mean.", "outcome": "It gives no free carriers.", "moment_bohr_magnetons": {"cell": 1.98, "in_the_dopant's_sphere": 1.53, "in_its_neighbours'": 0.04}, "undoped_gap_eV": 2.869, "gap_change_eV": 0.1, "conduction_edge": {"shift_eV": 0.089, "weight_kept_percent": 97, "on_the_dopant_percent": 0.3, "minority_spin_over_majority_eV": 0.01}, "valence_edge": {"shift_eV": -0.011, "weight_kept_percent": 100, "on_the_dopant_percent": 0.0, "minority_spin_over_majority_eV": 0.005}, "gap_between_the_cell's_filled_and_empty_bands_at_the_k_points_run_eV": 0.147, "conduction_band_at_the_level_that_one_electron_for_each_dopant_would_reach": {"slope_over_the_undoped_band's": 0.99, "with_only_the_seven_nearest_put_down_to_the_array": 0.98, "with_the_array's_own_slowing": 0.97, "weight_kept_percent": 97, "on_the_dopant_percent": 0.3, "on_the_replaced_atom_when_undoped_percent": 1.2}, "scattering_potential_for_electrons_eV_ang3": 30.0, "impurity_bands_in_the_gap": [{"spin": "majority", "mean_eV": 1.69, "range_eV": [1.69, 1.7], "filled_percent": 100, "on_the_dopant_percent": 78, "on_its_neighbours_percent": 7, "can_hold_electrons": 1}, {"spin": "majority", "mean_eV": 2.81, "range_eV": [2.81, 2.82], "filled_percent": 98, "on_the_dopant_percent": 70, "on_its_neighbours_percent": 19, "can_hold_electrons": 1}], "dopant's_own_levels": [{"shell": "d", "lies": "in the gap", "spin": "majority", "mean_eV": 1.69, "range_eV": [1.69, 1.7], "filled_percent": 100, "on_the_dopant_percent": 78}, {"shell": "d", "lies": "in the gap", "spin": "majority", "mean_eV": 2.81, "range_eV": [2.81, 2.82], "filled_percent": 98, "on_the_dopant_percent": 70}, {"shell": "d", "lies": "in the conduction band", "spin": "majority", "mean_eV": 3.9, "range_eV": [3.89, 3.9], "filled_percent": 0, "on_the_dopant_percent": 78}, {"shell": "d", "lies": "in the conduction band", "spin": "minority", "mean_eV": 4.85, "range_eV": [4.44, 5.42], "filled_percent": 0, "on_the_dopant_percent": 60}], "energies_looked_at_eV": [-1.2, 6.5], "notes": ["The cell's own gap is narrower than that between these edges, since other states lie between them."]}, "no_result": {"HSE06": "It wasn't run in this cell."}, "agreement": "The methods disagree on the number of free carriers. At the undoped lattice the gap widens in r²SCAN, TASK and LAK."}, "run_times": ["PBEsol relaxation of a doped cell in VASP, 12 runs (48 to 72 atoms): 273 to 972 s each on 8 vCPUs (AMD EPYC, Intel Xeon).", "r²SCAN relaxation of a doped cell in VASP, 8 runs (48 to 144 atoms): 1,064 to 9,788 s each on 32 vCPUs (AMD EPYC, Intel Xeon).", "r²SCAN bands of the doped cell in VASP (144 atoms): 2,635 s on 32 vCPUs (AMD EPYC).", "r²SCAN bands of the undoped cell in VASP (144 atoms): 1,900 s on 32 vCPUs (Intel Xeon).", "TASK bands of the doped cell in VASP (144 atoms): 4,064 s on 32 vCPUs (AMD EPYC).", "TASK bands of the undoped cell in VASP (144 atoms): 1,331 s on 32 vCPUs (Intel Xeon).", "LAK bands of the doped cell in VASP (144 atoms): 5,618 s on 32 vCPUs (AMD EPYC).", "LAK bands of the undoped cell in VASP (144 atoms): 2,506 s on 32 vCPUs (AMD EPYC).", "r²SCAN stress of the doped cell in VASP (144 atoms): 6,494 s on 32 vCPUs (Intel Xeon).", "r²SCAN stress of the undoped cell in VASP (144 atoms): 1,690 s on 32 vCPUs (Intel Xeon)."]}